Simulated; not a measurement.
{"formula": "CaScZnGa", "space_group": "F-43m", "property": "orbital make-up of the electronic states", "method": {"name": "r²SCAN, with Löwdin's projections of the states", "program": "our DFT code", "known_error": "In our tests on 61 crystals, our DFT code and VASP agreed within 0.05 eV on a centre and 1 point on a share nine times in ten, but another choice of orbitals often changes a share by 10 to 60% of itself, and typically moves a centre by 0.1 eV, or by 0.3 for an early metal's d and 0.7 for a metal's p."}, "notes": ["Our DFT code projects the states on free atoms' orbitals, made orthogonal by Löwdin's method, and our own script averages over energy, so counts and shares are approximate.", "A shell's centre is the mean energy of the middle 80% of its filled states, over all its element's atoms, and its marks are the means around their 10% and 90% points. Its count includes its share of the bonds, so a formally empty shell has one too.", "In our tests against measurement (in arXiv:1505.05245 and arXiv:2007.11150), r²SCAN put the d states of Zn and Cd 1.6 to 3.2 eV too high.", "Energies are from the Fermi level, and states are counted down to −17 eV. A shell may have gaps between its marks, so its centre is a mean and needn't be a level. Weight in a distant band can pull a mark far out, and the centre too.", "Densities of states are of both spins, and are converged to about 5%, except beside narrow peaks and in dips. Those at the Fermi level are averaged over about 0.1 eV, so beside a steep edge they take in its tail.", "The rest of the states lies in shells that aren't named, such as most elements' outer s, or in no orbital, as between the atoms. Most metals' empty p shells aren't projected on, so their neighbours' counts and shares take in part of that weight.", "The empty d shell of Ca is projected on for the shares, and not for the counts.", "The d shells of Ca and Sc are wide enough to take in part of the neighbours' states, so their weight in the filled states and at the Fermi level can be too high."], "values": {"filled_shells": {"Sc 3d": {"electrons_per_atom": 1.9, "centre_eV": -1.62, "lower_mark_eV": -4.9, "upper_mark_eV": -0.3}, "Zn 3d": {"electrons_per_atom": 10.0, "centre_eV": -7.43, "lower_mark_eV": -7.5, "upper_mark_eV": -7.4}, "Ga 4s": {"electrons_per_atom": 1.5, "centre_eV": -6.22, "lower_mark_eV": -7.6, "upper_mark_eV": -3.8}, "Ga 4p": {"electrons_per_atom": 3.2, "centre_eV": -1.82, "lower_mark_eV": -4.4, "upper_mark_eV": -0.6}}, "states_at_the_fermi_level_per_eV_per_atom": 0.46, "mean_states_per_eV_per_atom_in_ranges_from_the_fermi_level": {"−1.5 to 0 eV": 0.55, "−0.3 to 0 eV": 0.31, "0 to 0.3 eV": 0.55, "0 to 1.5 eV": 0.99}, "shares_at_the_fermi_level_percent": {"Sc 3d": 42, "Ca 3d": 28, "Ga 4p": 8, "Ga 4s": 1, "the rest": 20}, "states_at_the_fermi_level_per_eV_per_atom_of_its_element": {"Ca 3d": 0.52, "Sc 3d": 0.77, "Zn 3d": 0.007, "Ga 4s": 0.021, "Ga 4p": 0.15}}, "structure": {"cell": {"a": 6.957}, "sites": [["Ca", "4a", 0, 0, 0], ["Sc", "4b", 0.5, 0.5, 0.5], ["Zn", "4c", 0.25, 0.25, 0.25], ["Ga", "4d", 0.75, 0.75, 0.75]], "relaxed_in": "r²SCAN", "starting_structure": "a calculated one from the Alexandria database"}, "ground_state": {"method": "r²SCAN", "program": "our DFT code", "energy_above_hull_meV_per_atom": 85, "magnetic_order": "none"}, "repeats": [{"of": "the analysis of the shells", "report": ["Our own script projected VASP's r²SCAN states of our DFT code's structure on free atoms' orbitals, made orthogonal by Löwdin's method, so counts and shares are approximate.", "Filled states per atom, of the shells that this analysis covers, with their centre, and in brackets their mean energies around the 10% and the 90% mark: Sc 3d, 1.9 electrons at −1.62 eV (−4.86 to −0.34); Zn 3d, 10.0 electrons at −7.44 eV (−7.52 to −7.39); Ga 4s, 1.5 electrons at −6.21 eV (−7.57 to −3.74); Ga 4p, 3.2 electrons at −1.82 eV (−4.39 to −0.64).", "Energies are from the Fermi level, and states are counted down to −17 eV. A shell may have gaps between its marks, and a little weight in a distant band can pull either one far out. The d shell of Sc is wide enough to take in part of its neighbours' states, so its count can be too high."]}, {"of": "the analysis of the Fermi level", "report": ["Our own script projected VASP's r²SCAN states of our DFT code's structure on free atoms' orbitals, made orthogonal by Löwdin's method, so counts and shares are approximate.", "States at the Fermi level, per eV and per atom of each element: Ca 3d 0.505, Sc 3d 0.745, Zn 3d 0.006, Ga 4s 0.021 and Ga 4p 0.146. So the states there are 29% Ca 3d, 42% Sc 3d, 1% Ga 4s, 8% Ga 4p and 20% in other orbitals. The d shells of Ca and Sc are wide enough to take in part of their neighbours' states, so their shares can be too high.", "All the states, of both spins, per eV and atom: 0.442 at the Fermi level. Below it they average 0.304 over 0.3 eV and 0.549 over 1.5 eV, and above it 0.553 and 0.994.", "Within 1.5 eV of the Fermi level, and averaged over about 0.1 eV, that density is highest (2.10) at +1.20 eV. It is lowest (0.27) at −0.20 eV."]}], "notes_on_the_results": {"notes": ["Within 1.5 eV of the Fermi level the density of states, per eV and atom and averaged over about 0.1 eV, is highest (2.11) at +1.20 eV. Within 1.5 eV of the Fermi level it is lowest (0.27) at −0.20 eV."]}, "run_times": {"this_property": ["Our DFT code, r²SCAN single point with density of states, 2 runs (4 atoms, 9×9×9 k-mesh, 16×16×16 k-mesh for the density of states): 17 to 20 s each on 4 vCPUs (AMD EPYC).", "Of these, the runs added for the analysis of the shells (methods run: r²SCAN) used 68 vCPU-seconds.", "Of these, the runs added for the analysis of the Fermi level (methods run: r²SCAN) used 80 vCPU-seconds.", "A calculation may also rest on runs that weren't added for it."]}}